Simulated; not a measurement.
{"material": "AlN with Ca on 8.33% of the cation sites and Zr on 8.33% of the cation sites, as a (0001) film at -2% biaxial strain", "series": ["AlN with 4 X on cation sites and 4 Zr on cation sites, in a cell of 48 formula units, as a film at -2% strain: the element X changes", "AlN with 4 Ca on cation sites and 4 X on cation sites, in a cell of 48 formula units, as a film at -2% strain: the element X changes", "AlN with 4 Ca on cation sites and 4 Zr on cation sites, in a cell of 48 formula units, as a film: the strain changes", "AlN with n Ca on cation sites and n Zr on cation sites, in a cell of 48 formula units, as a film at -2% strain: the number n changes"], "method": "Plane-wave PAW DFT in our DFT code, with static nuclei, in a neutral periodic cell of 48 formula units, Al40Ca4Zr4N48. Structures were searched with the learned potential PET-MAD, which also proposed the steps, and relaxed on r²SCAN+rVV10's forces at the k-point (¼, ¼, ¼). Values in r²SCAN, PBEsol and LDA are each relaxed again in that functional, on its own lattice, and HSE06's are single points on the r²SCAN+rVV10 structures. Energies, gaps and charges are taken on four k-points that include Γ, after a search for lower electronic states, which also tries spin in the main method, and in the others if the gap is narrow. A gap is between the last filled and the first empty level there, a defect's included. The smooth cutoff is centred at 570 eV, or 510 eV in HSE06. The film is a bulk cell with no surfaces, whose plane is held at this strain from the same composition's stress-free wurtzite phase (positive is tensile). Its height is free. The cations are in one fixed quasi-random arrangement. Coordinations are Hoppe's effective ones, with their weighted bond lengths. The dopants' and vacancies' sites aren't searched again in the reversed state, so it can differ in energy. Uniform reversal is a climbing elastic band on which the columns of atoms along c are held in step. The atoms are otherwise free. A barrier is its top over the starting state. That top wasn't tested for a second unstable direction, so a lower way may lie beside it. The polarisation is half the charge that a reversal moves along c, by Berry phases. Those phases, and the images' and the reversed state's energies, are at (¼, ¼, ¼). The steepest slope is the field along c at which the band's own path would run downhill throughout. Nothing is relaxed in a field, so it only estimates the intrinsic coercive field. Real films switch by nuclei and moving walls, at lower fields. The free path holds no atoms, and its barrier depends on the cell's size. It was searched with PET-MAD, on which its way between the saddles rests. The other methods have only the saddle that is highest in the main one.", "known_errors": ["The checks against measurements give mean differences, for r²SCAN+rVV10 unless another method is named. Our marks were set beforehand. A value's is in brackets, and changes between compositions or stresses have to be within 50% of their size, with 80% going the right way.", "The polarisation, against the remanent one of AlScN, AlBN, AlYN, AlGdN, GaScN and ZnMgO films: 7% off on 15 values (mark 10%); the changes are 37% off; 6 of 6 go the right way. This met our marks.", "The steepest slope of a uniform reversal's energy against its polarisation, in stress-free cells, against alloy films' coercive fields: 4.0 times as large on 9 values (mark 50%). This missed our marks. In clamped AlScN it's 6 times. Films switch by nuclei and moving walls.", "That slope's relative changes, against those of coercive fields: the changes are 39% off; 12 of 14 go the right way. This met our marks.", "Barriers have no measured values. Other dopants weren't checked, nor the effects of vacancies.", "VASP's r²SCAN+rVV10 differs by 1% on 6 barriers (of 228 meV per formula unit on average).", "In undoped crystals, on 24 barriers (of 409 meV per formula unit on average), the differences from the RPA are 3% for r²SCAN+rVV10, 4% for r²SCAN, 8% for PBEsol, 4% for LDA and 2% for HSE06.", "The free path is searched twice, the second time harder, and the lower sound one is kept. ", "Our DFT code warns that the Berry phases' mesh is coarse, but 2×2×4 k-points changed 7 polarisations by 0.2% at most.", "Another quasi-random arrangement of the dopants changed 12 uniform barriers by 4% on average, and 19 meV per formula unit at most."], "starting_state": {"r²SCAN+rVV10": {"a_A": 3.142, "c_A": 5.127, "c_over_a": 1.632, "mean_u": 0.3795, "least_and_most_buckling_of_a_column_A": [0.29, 0.73], "volume_per_cation_site_A3": 21.92, "by_element": {"Al": {"coordination": 3.9, "bond_A": 1.885, "bader_charge_e": 2.5}, "Ca": {"coordination": 4.0, "bond_A": 2.231, "bader_charge_e": 1.42}, "Zr": {"coordination": 4.1, "bond_A": 2.055, "bader_charge_e": 2.29}, "N": {"coordination": 3.7, "bond_A": 1.901, "bader_charge_e": -2.39}}, "mean_stress_in_the_plane_GPa": -7.9}, "gap_eV": {"r²SCAN+rVV10": 2.63, "HSE06": 3.44}}, "uniform_reversal": {"by the layered hexagonal structure": {"motion": "Each buckled layer flattens, and buckles the other way.", "polarisation_uC_per_cm2": {"r²SCAN+rVV10": 133.0, "r²SCAN": 132.7, "PBEsol": 132.2, "LDA": 134.2}, "steepest_slope_as_a_field_there_and_back_MV_per_cm": {"r²SCAN+rVV10": [40.9, 39.1], "r²SCAN": [41.1, 39.2], "PBEsol": [37.1, 35.4], "LDA": [38.3, 36.6]}, "r²SCAN+rVV10": {"anions'_mean_travel_against_the_cations_A": 1.237, "effective_charge_of_an_anion_over_that_travel_e": -2.94, "images": {"charge_switched_uC_per_cm2": [0.0, 4.5, 16.3, 38.2, 66.9, 98.7, 132.0, 164.8, 196.7, 226.0, 248.4, 260.7, 266.0], "largest_force_left_eV_per_A": 0.03}}, "top": {"r²SCAN+rVV10": {"a_A": 3.142, "c_A": 4.728, "c_over_a": 1.505, "mean_u": 0.4998, "least_and_most_buckling_of_a_column_A": [-0.01, 0.01], "volume_per_cation_site_A3": 20.22, "by_element": {"Al": {"coordination": 3.3, "bond_A": 1.797, "bader_charge_e": 2.51}, "Ca": {"coordination": 4.2, "bond_A": 2.148, "bader_charge_e": 1.35}, "Zr": {"coordination": 4.0, "bond_A": 2.02, "bader_charge_e": 2.31}, "N": {"coordination": 3.1, "bond_A": 1.817, "bader_charge_e": -2.4}}, "mean_stress_in_the_plane_GPa": -38.4}, "gap_eV": {"r²SCAN+rVV10": 2.18, "HSE06": 2.9}}}}, "lowest_free_path_found": {"search": "PET-MAD relaxed 10 paths, towards 1 reversed state. The one that was kept, by its r²SCAN+rVV10 top, began as the route by the layered hexagonal structure, taken by single columns. It has 22 high summits in PET-MAD, of which r²SCAN+rVV10 refined 1.", "r²SCAN+rVV10": {"barrier_eV_per_cell": 3.84, "barrier_over_the_lowest_uniform_one": 0.16, "columns_at_the_top": {"under a fifth of the way": 10, "on their way": 1, "over four fifths of the way": 13}}, "top": {"r²SCAN+rVV10": {"a_A": 3.142, "c_A": 5.197, "c_over_a": 1.654, "mean_u": 0.5128, "least_and_most_buckling_of_a_column_A": [-0.76, 0.74], "volume_per_cation_site_A3": 22.22, "by_element": {"Al": {"coordination": 3.9, "bond_A": 1.877, "bader_charge_e": 2.5}, "Ca": {"coordination": 3.9, "bond_A": 2.233, "bader_charge_e": 1.43}, "Zr": {"coordination": 4.1, "bond_A": 2.054}, "N": {"coordination": 3.7, "bond_A": 1.893, "bader_charge_e": -2.39}}, "mean_stress_in_the_plane_GPa": -9.5}, "gap_eV": {"r²SCAN+rVV10": 2.89, "HSE06": 3.74}}}, "r²SCAN+rVV10_structure_at_the_top_by_the_layered_hexagonal_structure": {"cell_A": [[9.427, 0.0, 0.0], [0.0, 10.886, 0.0], [0.0, 0.0, 9.456]], "fractional_positions": {"Al": "0.0027 0.9998 0.9748; 0.1591 0.2441 0.9738; 0.9978 0.1624 0.2143; 0.1673 0.4110 0.1941; 0.9899 0.9989 0.4665; 0.1514 0.2518 0.4641; 0.9936 0.1640 0.7270; 0.1588 0.4017 0.7344; 0.0064 0.5023 0.9542; 0.1691 0.7594 0.9433; 0.0067 0.6754 0.2012; 0.1653 0.9244 0.2466; 0.9945 0.5080 0.4867; 0.1616 0.7498 0.4941; 0.9987 0.6672 0.7346; 0.1584 0.9250 0.6966; 0.3221 0.9946 0.9720; 0.5001 0.2482 0.9690; 0.3298 0.1712 0.1918; 0.5036 0.4038 0.2093; 0.5150 0.2494 0.4707; 0.3252 0.1615 0.7512; 0.3357 0.4907 0.9534; 0.4946 0.7452 0.9429; 0.4938 0.9299 0.2476; 0.5019 0.7515 0.4959; 0.4989 0.9270 0.6995; 0.8369 0.2565 0.9594; 0.6675 0.1613 0.1941; 0.6736 0.9991 0.4722; 0.8304 0.2469 0.4841; 0.6711 0.1581 0.7480; 0.8436 0.4173 0.7205; 0.6719 0.5037 0.9460; 0.8387 0.7479 0.9546; 0.8363 0.9213 0.2038; 0.6792 0.5073 0.4957; 0.8389 0.7555 0.4870; 0.6769 0.6778 0.7193; 0.8369 0.9195 0.7377", "Ca": "0.3301 0.0322 0.4747; 0.5198 0.3994 0.7218; 0.3318 0.6599 0.7180; 0.6515 0.9894 0.9704", "Zr": "0.3255 0.6631 0.2167; 0.3303 0.4694 0.4754; 0.8428 0.4169 0.2261; 0.6669 0.6759 0.2220", "N": "0.9994 0.0022 0.2244; 0.1579 0.2477 0.1988; 0.9954 0.1638 0.4725; 0.1328 0.4099 0.4575; 0.9948 0.0039 0.7165; 0.1581 0.2407 0.7381; 0.9923 0.1648 0.9685; 0.1681 0.4123 0.9713; 0.0216 0.5143 0.2076; 0.1586 0.7642 0.2178; 0.9975 0.6674 0.4773; 0.1499 0.9115 0.4695; 0.0062 0.4996 0.7326; 0.1476 0.7638 0.7194; 0.0062 0.6667 0.9578; 0.1601 0.9184 0.9743; 0.3279 0.0100 0.2243; 0.5018 0.2418 0.1954; 0.3326 0.2312 0.4670; 0.5349 0.4113 0.4597; 0.3255 0.9991 0.7226; 0.4987 0.2139 0.7434; 0.3286 0.1641 0.9754; 0.5054 0.4188 0.9709; 0.3359 0.4760 0.2281; 0.4912 0.7680 0.2283; 0.3319 0.6661 0.4655; 0.5112 0.9139 0.4735; 0.3188 0.4715 0.7005; 0.5200 0.7617 0.7103; 0.3287 0.6562 0.9721; 0.4639 0.8968 0.9729; 0.6669 0.9979 0.2253; 0.8324 0.2386 0.2241; 0.6703 0.1628 0.4691; 0.8369 0.4169 0.4726; 0.6725 0.9970 0.7162; 0.8299 0.2537 0.7205; 0.6739 0.1834 0.9722; 0.8397 0.4218 0.9741; 0.6575 0.4958 0.2138; 0.8491 0.7578 0.2158; 0.6725 0.6700 0.4677; 0.8322 0.9144 0.4675; 0.6978 0.5180 0.7270; 0.8393 0.7551 0.7257; 0.6665 0.6702 0.9725; 0.8518 0.9069 0.9733"}}, "run_times": ["one route's r²SCAN+rVV10 relaxations and elastic bands in our DFT code, with starts and steps from PET-MAD (96 atoms): 665 s on 8 vCPUs (AMD EPYC 9755).", "a search for paths with PET-MAD, and its r²SCAN+rVV10 saddles in our DFT code, 2 runs (96 atoms): 2,801 to 5,204 s each on 16 vCPUs (AMD EPYC 9755, Intel Xeon 6975P-C).", "r²SCAN+rVV10 single points in our DFT code, with a search for lower electronic states and Bader charges (96 atoms): 398 s on 8 vCPUs (AMD EPYC 9755).", "the phases, bands and saddle relaxed again in r²SCAN, in our DFT code, with steps from PET-MAD (96 atoms): 509 s on 8 vCPUs (AMD EPYC 9755).", "r²SCAN single points in our DFT code, with a search for lower electronic states (96 atoms): 192 s on 8 vCPUs (AMD EPYC 9755).", "the phases, bands and saddle relaxed again in PBEsol, in our DFT code, with steps from PET-MAD (96 atoms): 575 s on 8 vCPUs (AMD EPYC 9755).", "PBEsol single points in our DFT code, with a search for lower electronic states (96 atoms): 44 s on 8 vCPUs (AMD EPYC 9755).", "the phases, bands and saddle relaxed again in LDA, in our DFT code, with steps from PET-MAD (96 atoms): 377 s on 8 vCPUs (AMD EPYC 9755).", "LDA single points in our DFT code, with a search for lower electronic states (96 atoms): 50 s on 8 vCPUs (AMD EPYC 9755).", "HSE06 single points in our DFT code, with a search for lower electronic states (96 atoms): 26 s on one H100.", "r²SCAN+rVV10 single points in our DFT code, with a search for lower electronic states and Berry phases (96 atoms): 363 s on 8 vCPUs (AMD EPYC 9755).", "r²SCAN single points in our DFT code, with a search for lower electronic states and Berry phases (96 atoms): 319 s on 8 vCPUs (AMD EPYC 9755).", "PBEsol single points in our DFT code, with a search for lower electronic states and Berry phases (96 atoms): 92 s on 8 vCPUs (AMD EPYC 9755).", "LDA single points in our DFT code, with a search for lower electronic states and Berry phases (96 atoms): 67 s on 8 vCPUs (AMD EPYC 9755)."]}